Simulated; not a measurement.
{"formula": "Na4Be(NH2)6", "space_group": "Fdd2", "property": "relaxed structure and formation energy", "method": {"name": "r²SCAN", "program": "dft", "known_error": "On compounds other than oxides and halides in our tests, it missed measured formation enthalpies by 0.06 eV per atom and volumes by 1.6% on average. Its competing phases and elements may have used any of our builds. Put on one zero, their energies agreed within 0.13 meV per atom in nine of ten, but about one magnetic run in fifty ended in another state."}, "notes": ["A learned potential took the relaxation's first steps, and DFT finished it. No distortion of lower symmetry was looked for, except any that an order of spins or orbitals brings, so the crystal may be unstable against one.", "The hull is built from a list of measured and predicted phases of these elements, in the same method. Most of those were relaxed by a learned potential and then loosely by DFT, which in a few left the potential's cell as it was.", "The formation energy leaves out zero-point energy, which matters with so much hydrogen, and in our tests those of compounds rich in N–H bonds lay 0.06 to 0.19 eV per atom below their measured enthalpies.", "A label such as Na1 counts that element's sites, in the structure's order.", "The formation energy is relative to bcc Na, hcp Be, N₂ molecules and H₂ molecules.", "Our list of phases has no other structure of this formula, so none was compared.", "The gap in r²SCAN is typically 20 to 30% too narrow, by our tests."], "values": {"formation_energy_eV_per_atom": -0.485, "energy_above_hull_meV_per_atom": 0, "cohesive_energy_eV_per_atom": 3.31, "band_gap_eV": 2.76, "gap_is_direct": true, "least_direct_gap_eV": 2.76, "density_g_per_cm3": 1.56, "volume_Å3_per_atom": 9.14, "magnetic_order": "none", "dimensions_of_bonding": 3, "is_polar": true, "nearest_neighbours_Å": {"N–H": 1.02, "Be–N": 1.74, "Na–N": 2.38}, "neighbours": {"Na1": "6 N (4 at 2.38 to 2.52 and 2 at 2.88 to 2.90 Å) [NaN₆ octahedron, uneven bonds, angles 61 to 104°]", "Na2": "6 N at 2.39 to 2.86 Å", "Be": "4 N (2 at 1.74 and 2 at 1.77 Å) [BeN₄ tetrahedron, angles 106 to 113°]", "N1": "2 H at 1.02 Å (102° apart) and 4 Na at 2.38 to 2.52 Å", "N2 and N3": "2 H at 1.02 Å (103° apart), 1 Be at 1.74 to 1.77 Å and 4 Na at 2.49 to 2.90 Å", "H1": "1 N at 1.02 Å, facing 1 N at 2.83 Å (N–H···N 154°, beyond van der Waals contact)", "H2 and H5": "1 N at 1.02 Å", "H3 and H6": "1 N at 1.02 Å, facing 1 N at 3.02 to 3.06 Å (N–H···N 124 to 133°, beyond van der Waals contact)", "H4": "1 N at 1.02 Å, facing 1 N at 2.61 Å (N–H···N 159°)"}, "shortest_distances_of_other_pairs_Å": {"Na–Be": 2.76, "Na–Na": 3.09}, "lowest_mixture_of_other_formulas": [{"formula": "NaNH2", "space_group": "Fddd", "share_of_atoms": 0.696, "formation_energy_eV_per_atom": -0.415, "structure_is_from": "the Materials Project"}, {"formula": "Be(NH2)2", "space_group": "I4_1/acd", "share_of_atoms": 0.304, "formation_energy_eV_per_atom": -0.622, "structure_is_from": "the Materials Project"}], "energy_above_that_mixture_meV_per_atom": -7}, "structure": {"cell": {"a": 7.762, "b": 21.484, "c": 10.081}, "sites": [["Na", "16b", 0.0175, 0.1008, 0], ["Na", "16b", 0.0515, 0.2536, 0.4276], ["Be", "8a", 0, 0, 0.8224], ["N", "16b", -0.0016, 0.4149, 0.7333], ["N", "16b", 0.0074, 0.434, 0.2228], ["N", "16b", 0.0693, 0.2572, 0.1779], ["H", "16b", 0.0087, 0.2154, 0.1901], ["H", "16b", 0.0121, 0.4419, 0.1231], ["H", "16b", 0.0214, 0.0739, 0.3307], ["H", "16b", 0.0271, 0.2144, 0.6454], ["H", "16b", 0.0909, 0.0971, 0.7317], ["H", "16b", 0.0955, 0.383, 0.7405]], "relaxed_in": "r²SCAN", "before_relaxation": {"source": "a calculated one from the Open Quantum Materials Database", "space_group": "Fdd2", "cell": {"a": 7.702, "b": 21.175, "c": 10.006}, "sites": [["Na", "16b", 0.0169, 0.1014, 0], ["Na", "16b", 0.0503, 0.2529, 0.4263], ["Be", "8a", 0, 0, 0.8236], ["N", "16b", 0, 0.4145, 0.7356], ["N", "16b", 0.0071, 0.4329, 0.2236], ["N", "16b", 0.066, 0.2573, 0.179], ["H", "16b", 0.0019, 0.215, 0.1886], ["H", "16b", 0.012, 0.4412, 0.1225], ["H", "16b", 0.0131, 0.0734, 0.3349], ["H", "16b", 0.0295, 0.2125, 0.6458], ["H", "16b", 0.0935, 0.0986, 0.7324], ["H", "16b", 0.0958, 0.3807, 0.7394]]}}, "notes_on_the_results": {"notes": ["Through its 6 N, Na1 shares a face with 1 Be, edges with 8 Na, and corners with 2 Na (Na–N–Na 161 to 166°) and 1 Be. Through its 6 N, Na2 shares a face with 1 Be, edges with 7 Na, and corners with 4 Na (Na–N–Na 156 to 166°) and 1 Be. Through its 4 N, Be shares faces with 4 Na, and corners with 4 Na.", "The relaxed crystal is itself among the listed phases, one from OQMD.", "No moments survive from a start with parallel spins.", "The band gap is direct, at Γ."]}, "run_times": {"relaxation_and_ground_state": ["The learned potential PET-MAD, first guess at the structure, which DFT may not use (46 atoms): 15 s on 4 vCPUs (AMD EPYC).", "r²SCAN single point, 2 runs (46 atoms): 10 s (32 k-points, spin-polarised) and 10 s (96 k-points) on 16 vCPUs (AMD EPYC).", "r²SCAN relaxation (46 atoms, 32 k-points, 6 steps): 9 s on 16 vCPUs (AMD EPYC).", "r²SCAN single point with band energies, 2 runs (46 atoms, 32 k-points): 10 s (bands at 4 k-points) and 15 s (bands at 54 k-points) on 16 vCPUs.", "Together these used 15 vCPU-minutes."]}}